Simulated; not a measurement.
{"formula": "Ti2PtIn", "space_group": "P4/mmm", "property": "plasma frequency and Fermi velocity", "method": {"name": "r²SCAN", "program": "The DFT code and BoltzTraP2 26.3.1", "known_error": "In our tests on 28 metals, its plasma frequencies missed the measured ones by 13% in the median and were mostly too high, most of all in the magnets Fe and FeSn, at 1.7 and 2.6 times the measured."}, "notes": ["BoltzTraP2 interpolated the bands from 147 irreducible k-points. The sums over the Fermi surface are at 300 K, without spin–orbit coupling. The plasma frequency is Drude's, unscreened. All electrons are taken to have one mean free path λ, which isn't calculated. Correlations that make electrons heavier are left out.", "These are the figures of the magnetic order that is given, and can change much with that order.", "The remaining notes are on the crystal's structure and ground state.", "r²SCAN can give a metal moments that are too large, or that the real one lacks, and can choose the wrong order."], "values": {"plasma_frequency_eV": 4.42, "rms_fermi_velocity_1e5_m_per_s": 4.78, "resistivity_times_mean_free_path_1e-16_ohm_m2": 12.4, "lowest_plasma_frequency_eV": 3.41, "highest_plasma_frequency_eV": 4.85, "resistivity_times_mean_free_path_along_best_axis_1e-16_ohm_m2": 10.4, "resistivity_times_mean_free_path_along_worst_axis_1e-16_ohm_m2": 20.6}, "structure": {"cell": {"a": 4.057, "c": 4.16}, "sites": [["Ti", "2e", 0, 0.5, 0.5], ["Pt", "1a", 0, 0, 0], ["In", "1c", 0.5, 0.5, 0]], "relaxed_in": "r²SCAN", "starting_structure": "a calculated one from the Alexandria database"}, "ground_state": {"method": "r²SCAN", "program": "dft", "energy_above_hull_meV_per_atom": 52, "magnetic_order": "antiferromagnetic"}, "notes_on_the_results": {"notes": ["The plasma frequency is 4.85 eV in the ab plane and 3.41 along c, with a root mean square of 4.42. On their own k-mesh, these sums have 0.56 states per eV and atom at the Fermi level.", "The resistivity times λ is 10.4 × 10⁻¹⁶ Ω m² in the ab plane and 20.6 along c, with a harmonic mean of 12.4."]}, "run_times": {"this_property": ["r²SCAN single point with band energies, 3 runs (8 atoms, 1,536 k-points, spin-polarised): from 21 s (bands at 320 k-points) to 25 s (bands at 147 k-points) on 16 vCPUs (AMD EPYC), summing to 68 s.", "BoltzTraP2, band interpolation and Boltzmann transport, 2 runs (8 atoms, 16 bands): 7 s (147 irreducible k-points) and 8 s (65 irreducible k-points) on 4 vCPUs (AMD EPYC).", "Together these used 19 vCPU-minutes."]}}